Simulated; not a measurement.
{"formula": "C2H8N8O6Sr", "space_group": "C2/c", "property": "spin–orbit splittings at the band edges", "method": {"name": "r²SCAN with spin–orbit coupling", "program": "dft", "known_error": "In our tests on 11 semiconductors with no atom heavier than tellurium, r²SCAN's split-off energies were typically 5% under the measured ones (in Carrier and Wei, arXiv:cond-mat/0403409), while its gaps are usually too narrow, and its spin splittings have had only one test against measurement (Sakano et al., arXiv:1205.3005)."}, "notes": ["The bands, and so the gap, were made self-consistent with spin–orbit coupling, with no atom moved.", "The crystal has an inversion, which with time reversal keeps every level twofold, so no band's spins are split.", "Coordinates of k are in the reciprocal axes of the conventional cell.", "The remaining notes are on the crystal's structure and ground state.", "The gap in r²SCAN+rVV10 is typically 20 to 30% too narrow, by our tests."], "structure": {"cell": {"a": 11.771, "b": 5.654, "c": 15.494, "beta": 108.09}, "sites": [["Sr", "4e", 0, 0.0204, 0.25], ["C", "8f", 0.0335, 0.1039, 0.4974], ["O", "8f", 0.1037, 0.2245, 0.6545], ["O", "8f", 0.1515, 0.335, 0.2548], ["O", "8f", 0.1701, 0.2155, 0.8547], ["N", "8f", 0.0497, 0.1972, 0.4228], ["N", "8f", 0.0917, 0.2434, 0.5688], ["N", "8f", 0.116, 0.3896, 0.4495], ["N", "8f", 0.1419, 0.4215, 0.5369], ["H", "8f", 0.1366, 0.4801, 0.2192], ["H", "8f", 0.1581, 0.3646, 0.8827], ["H", "8f", 0.2406, 0.1386, 0.8951], ["H", "8f", 0.2379, 0.3276, 0.283]], "relaxed_in": "r²SCAN+rVV10", "starting_structure": "a calculated one from the Materials Cloud three-dimensional crystals database, as copied in the data set Massive Atomic Diversity"}, "values": {"r²SCAN_gap_without_the_coupling_eV": 3.68, "r²SCAN_gap_with_the_coupling_eV": 3.68, "valence_top_at": "Γ", "conduction_bottom_at": "zone-boundary point k = (0.5, 0.5, 0)", "valence_spin_splitting_meV": 0, "valence_spin_splitting_coefficient_α_eV_Å": 0, "conduction_spin_splitting_meV": 0, "conduction_spin_splitting_coefficient_α_eV_Å": 0}, "ground_state": {"method": "r²SCAN+rVV10", "program": "dft", "energy_above_hull_meV_per_atom": 337, "magnetic_order": "none"}, "notes_on_the_results": {"notes": ["Without the coupling, neither edge is a threefold level that lies clear of the other bands, so no split-off energy is given."]}, "run_times": {"this_property": ["r²SCAN single point, 2 runs (50 atoms): 15 s (25 k-points) and 25 s (98 k-points) on 16 vCPUs (Intel Xeon).", "r²SCAN single point with band energies, 2 runs (50 atoms, 25 k-points): 17 s (bands at 41 k-points) and 28 s (bands at 13 k-points) on 16 vCPUs (Intel Xeon).", "r²SCAN+SOC single point with band energies (50 atoms, 25 k-points, with a search for the band edges over many further k-points): 85 s on 16 vCPUs (Intel Xeon).", "Together these used 45 vCPU-minutes."]}}